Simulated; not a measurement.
{"formula": "YAsO4", "space_group": "I4_1/amd", "property": "an insulator's band gap by Slater's half-occupation idea, a semilocal stand-in for GW", "method": {"name": "the DFT-1/2 method, starting from the crystal as relaxed in r²SCAN", "program": "VASP 6.6.1; Quantum ESPRESSO 7.5 for the free atoms' tabulated potentials", "run_in": "PBEsol-1/2", "in_general": "Ferreira, Marques and Teles's method (2008) adds to PBEsol the change in an atom's potential on losing half an electron, cut off to give the widest gap. It is self-consistent, without spin–orbit coupling. Quantum ESPRESSO's atomic code gives that change in the potential, and VASP the levels. Our own scripts trim the change, add it to the PAW data, choose the shells and radii, and find the band edges.", "caveats": ["Its base functional and its rule for d shells were kept here partly because the alternatives overshot measured gaps further, and this crystal may have been among those compared."]}, "structure": {"origin_choice": 2, "cell": {"a": 7.067, "c": 6.297}, "sites": [["Y", "4a", 0, 0.75, 0.125], ["As", "4b", 0, 0.25, 0.375], ["O", "16h", 0, 0.0686, 0.2008]], "relaxed_in": "r²SCAN", "starting_structure": "a calculated one from the Materials Project"}, "values": {"band_gap_in_PBEsol-1/2_in_eV": 5.92, "excess_of_the_least_direct_gap_over_the_band_gap_in_PBEsol-1/2_in_eV": 0}, "notes_on_the_results": {"notes": ["Band gap in PBEsol-1/2, by VASP, on the structure that r²SCAN gave: 5.92 eV, direct, at Γ.", "In plain PBEsol, the valence top's projection on the atoms' orbitals is 100% O p. Half an electron was taken from O 2p.", "The radius was scanned on a coarser k-mesh, where plain PBEsol gives a gap of 4.11 eV. With O 2p's potential cut off at 1.24, 1.45 and 1.70 Å, the gap is 5.78, 5.91 and 5.51 eV, so 1.39 Å was taken, at the peak of a curve through those.", "With the correction, the projection is 100% O p at the valence top, and 35% As s, 34% O p and 19% O s at the conduction bottom.", "Band gap in r²SCAN itself, by our DFT code in the ground state: 4.87 eV, direct, at Γ."]}, "run_times": {"this_calculation": ["VASP, PBEsol-1/2 ground state and band-edge search, with the coarser runs that choose the correction (12 atoms, 4×4×4 k-mesh): 2.0 min on 16 vCPUs (AMD EPYC)."]}}